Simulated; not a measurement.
{"formula": "RbCeZnS3", "space_group": "Cmcm", "property": "relaxed structure and formation energy", "method": {"name": "r²SCAN+rVV10", "program": "dft", "known_error": "On compounds with a large volume per atom in our tests, it missed measured formation enthalpies by 0.06 eV per atom and volumes by 1.7% on average. Its competing phases and elements may have used any of our builds. Put on one zero, their energies agreed within 0.13 meV per atom in nine of ten, but about one magnetic run in fifty ended in another state."}, "notes": ["A learned potential took the relaxation's first steps, and DFT finished it. No distortion of lower symmetry was looked for, except any that an order of spins or orbitals brings, so the crystal may be unstable against one.", "The hull is built from a list of measured and predicted phases of these elements, in the same method. Most of those were relaxed by a learned potential and then loosely by DFT, which in a few left the potential's cell as it was.", "A label such as S1 counts that element's sites, in the structure's order.", "The formation energy is relative to bcc Rb, fcc Ce, hcp Zn and orthorhombic S₈.", "Our list of phases has no other structure of this formula, so none was compared.", "r²SCAN leaves the 4f electron of trivalent Ce at the Fermi level, which can make an insulator a metal. A partly filled 4f shell has several states in r²SCAN, and a calculation can end in one that is up to 0.1 eV per atom above the lowest.", "Its gap is called direct or indirect in the zone of the magnetic cell, which is twice as large as the crystal's primitive cell and folds its bands.", "r²SCAN+rVV10 can choose the wrong magnetic order, or give one to a crystal that really has none.", "The moment on Ce is the spin alone, without the orbital moment, which opposes the spin and is usually larger."], "caution": "Some of these results are doubtful; see the notes after them.", "structure": {"cell": {"a": 4.12, "b": 14.358, "c": 10.957}, "sites": [["Rb", "4c", 0, 0.259, 0.25], ["Ce", "4a", 0, 0, 0], ["Zn", "4c", 0, 0.5397, 0.25], ["S", "4c", 0, 0.9439, 0.25], ["S", "8f", 0, 0.3755, 0.572]], "relaxed_in": "r²SCAN+rVV10", "before_relaxation": {"source": "a calculated one from the Open Quantum Materials Database", "space_group": "Cmcm", "cell": {"a": 4.16, "b": 14.808, "c": 11.106}, "sites": [["Rb", "4c", 0, 0.2562, 0.25], ["Ce", "4a", 0, 0, 0], ["Zn", "4c", 0, 0.5375, 0.25], ["S", "4c", 0, 0.9417, 0.25], ["S", "8f", 0, 0.3778, 0.5741]]}}, "values": {"formation_energy_eV_per_atom": -1.723, "energy_above_hull_meV_per_atom": 20, "cohesive_energy_eV_per_atom": 4.4, "band_gap_eV": 1.04, "gap_is_direct": false, "least_direct_gap_eV": 1.05, "density_g_per_cm3": 3.97, "volume_Å3_per_atom": 27.0, "magnetic_order": "antiferromagnetic", "kind_of_order_is_decided_in_this_method": false, "net_moment_μB_per_formula_unit": 0.0, "dimensions_of_bonding": 3, "is_polar": false, "nearest_neighbours_Å": {"Zn–S": 2.3, "Ce–S": 2.84, "Rb–S": 3.36}, "neighbours": {"Rb": "8 S (2 at 3.36, 4 at 3.43 and 2 at 3.90 Å) and 2 Zn at 3.76 Å [1 more S at 4.52 Å]", "Ce": "6 S (4 at 2.84 and 2 at 2.86 Å) [CeS₆ octahedron, angles 85 to 95°]", "Zn": "4 S (2 at 2.30 and 2 at 2.48 Å) [ZnS₄ tetrahedron, angles 107 to 116°]", "S1": "2 Zn at 2.48 Å (113° apart), 2 Ce at 2.86 Å and 2 Rb at 3.36 Å", "S2": "1 Zn at 2.30 Å, 2 Ce at 2.84 Å and 3 Rb (2 at 3.43 and 1 at 3.90 Å)"}, "shortest_distances_of_other_pairs_Å": {"Ce–Zn": 3.47}, "lowest_mixture_of_other_formulas": [{"formula": "RbCeS2", "space_group": "R-3m", "share_of_atoms": 0.667, "formation_energy_eV_per_atom": -2.128, "structure_is_from": "the Materials Project"}, {"formula": "ZnS", "space_group": "F-43m", "share_of_atoms": 0.333, "formation_energy_eV_per_atom": -0.973, "structure_is_from": "the Materials Project"}], "energy_above_that_mixture_meV_per_atom": 20}, "notes_on_the_results": {"notes": ["Through its 6 S, Ce shares edges with 2 Ce and 4 Zn, and corners with 2 Ce (Ce–S–Ce 147°). Through its 4 S, Zn shares edges with 4 Ce, and corners with 2 Zn (Zn–S–Zn 113°). That count leaves out Rb.", "The magnetic order is undecided, since the lowest states are too close to rank with confidence.", "The gap depends on the order: in r²SCAN+rVV10 and on the same k-points, another state, with a net moment of 1.0 μB per formula unit, has a gap that is 0.13 eV narrower.", "Beside the open 4f shell of trivalent Ce, the gap in r²SCAN+rVV10 usually opens at the 4f levels, and one of this size was typically a third of HSE06's in our tests."]}, "run_times": {"relaxation_and_ground_state": ["The learned potential PET-MAD, first guess at the structure, which DFT may not use (12 atoms): 15 s on 4 vCPUs (Intel Xeon).", "r²SCAN+rVV10 single point, 3 runs (12 atoms, 48 k-points, spin-polarised): from 44 s to 84 s (both of those: light settings) on 4 vCPUs, summing to 3.1 min.", "r²SCAN+rVV10 single point, 7 runs (spin-polarised): from 17 s (12 atoms, 48 k-points, light settings) to 1.8 min (12 atoms, 144 k-points) on 16 vCPUs, summing to 4.5 min.", "r²SCAN+rVV10 relaxation (12 atoms, 81 k-points, spin-polarised, 7 steps): 65 s on 16 vCPUs (AMD EPYC).", "r²SCAN+rVV10 single point (12 atoms, 48 k-points, light settings): 10 s on 4 vCPUs (Intel Xeon).", "r²SCAN+rVV10 single point, 4 runs (24 atoms, spin-polarised): from 8 s (24 k-points, light settings) to 78 s (72 k-points) on 16 vCPUs, summing to 2.1 min.", "r²SCAN+rVV10 single point with band energies, 3 runs (24 atoms, 72 k-points, spin-polarised): from 32 s (bands at 41 k-points) to 54 s (bands at 15 k-points) on 16 vCPUs (AMD EPYC), summing to 2.0 min.", "Together these used 2.8 vCPU-hours."]}}